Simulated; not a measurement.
{"formula": "YMg7Cu5", "space_group": "Imm2", "property": "plasma frequency and Fermi velocity", "method": {"name": "r²SCAN", "program": "The DFT code and BoltzTraP2 26.3.1", "known_error": "In our tests on 28 metals, its plasma frequencies missed the measured ones by 13% in the median and were mostly too high, most of all in the magnets Fe and FeSn, at 1.7 and 2.6 times the measured."}, "notes": ["BoltzTraP2 interpolated the bands from 7480 irreducible k-points. The sums over the Fermi surface are at 300 K, without spin–orbit coupling. The plasma frequency is Drude's, unscreened. All electrons are taken to have one mean free path λ, which isn't calculated. Correlations that make electrons heavier are left out."], "values": {"plasma_frequency_eV": 4.08, "rms_fermi_velocity_1e5_m_per_s": 5.03, "resistivity_times_mean_free_path_1e-16_ohm_m2": 16.2, "lowest_plasma_frequency_eV": 3.74, "highest_plasma_frequency_eV": 4.41, "resistivity_times_mean_free_path_along_best_axis_1e-16_ohm_m2": 13.6, "resistivity_times_mean_free_path_along_worst_axis_1e-16_ohm_m2": 19.4}, "structure": {"cell": {"a": 5.274, "b": 9.269, "c": 9.303}, "sites": [["Y", "2a", 0, 0, 0], ["Mg", "2a", 0, 0, 0.3257], ["Mg", "2a", 0, 0, 0.6437], ["Mg", "2b", 0, 0.5, 0.249], ["Mg", "4d", 0, 0.2967, 0.4776], ["Mg", "4d", 0, 0.3434, 0.9564], ["Cu", "2b", 0, 0.5, 0.6936], ["Cu", "8e", 0.244, 0.2411, 0.2172]], "relaxed_in": "r²SCAN", "starting_structure": "a calculated one from the Alexandria database"}, "ground_state": {"method": "r²SCAN", "program": "dft", "energy_above_hull_meV_per_atom": 51, "magnetic_order": "none"}, "notes_on_the_results": {"notes": ["The plasma frequency is 4.41 eV along a, 4.07 along b and 3.74 along c, with a root mean square of 4.08. On their own k-mesh, these sums have 0.44 states per eV and atom at the Fermi level.", "The resistivity times λ is 13.6 × 10⁻¹⁶ Ω m² along a, 16.7 along b and 19.4 along c, with a harmonic mean of 16.2."]}, "run_times": {"this_property": ["r²SCAN single point with band energies, 21 runs (13 atoms, 180 k-points): from 9 s (bands at 59 k-points) to 2.4 min (bands at 935 k-points) on 16 vCPUs, summing to 18 min.", "BoltzTraP2, band interpolation and Boltzmann transport, 5 runs (13 atoms, 8 bands): from 4 s (59 irreducible k-points) to 51 s (2,811 irreducible k-points) on 4 vCPUs (AMD EPYC), summing to 77 s.", "BoltzTraP2, band interpolation and Boltzmann transport (13 atoms, 8 bands, 7,480 irreducible k-points): 3.0 min on 32 vCPUs (AMD EPYC).", "Together these used 6.6 vCPU-hours."]}}